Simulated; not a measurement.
{"formula": "Si", "space_group": "Pm-3n", "property": "surface energy and band edges", "of": {"face": "(1 1 0)", "termination": "half a plane of Si, with Si at 0.54 Å and 2 Si at 0.96 Å beneath it as cut"}, "method": {"name": "r²SCAN on a slab, with HSE06 for the band edges that are marked so", "program": "dft", "known_error": "In our tests on ten faces, ionisation energies were on average 0.4 eV off in HSE06 and 0.8 in r²SCAN, and up to 1.1 and 1.7 too low (MgO), and seven faces' affinities 0.3 and 0.4 eV off on average, and up to 0.9 and 1.2; the surface energy is untested."}, "notes": ["The band edges given are the crystal's own.", "Broken Si–Si bonds may be left dangling, and a face that rebonds can have a far lower energy and other band edges.", "The surface stress is rough: in our test on one face of a metal, it went from 0.8 to 1.9 N/m with the mesh and the thickness.", "The cut leaves half of one plane on each side, and a face that ends in a whole plane can have very different values.", "The cut breaks 8.2 Si–Si (2.34 to 2.38 Å) bonds per nm², for the two new faces together.", "The slab is bare and stoichiometric. A learned potential (PET-OMat) chose its cut and starting positions, from which r²SCAN relaxed it, with its middle held. A reconstruction may have been missed.", "The remaining notes are on the crystal's structure and ground state.", "The gap in r²SCAN is typically 20 to 30% too narrow, by our tests."], "caution": "Some of these results are doubtful; see the notes after them.", "values": {"surface_energy_J_per_m2": 1.29, "ionisation_energy_eV": 5.66, "electron_affinity_eV": 4.25, "ionisation_energy_hse06_eV": 5.86, "electron_affinity_hse06_eV": 3.97, "work_function_eV": 4.87, "gap_at_face_eV": 0.0, "tensile_surface_stress_averaged_over_directions_N_per_m": 0.4, "outer_atoms_move_out_from_slab_middle_A": {"Si": 0.35}}, "measured": ["Measured on Si (cubic, Fd-3m): electron affinity 4.05 eV.", "Measured on Si (Fd-3m): electron affinity 4.05 eV (bulk).", "Measured on Si (diamond, Fd-3m): electron affinity 4.05 eV (300 K).", "Measured on Si (Fd-3m): ionisation energy 5.3 eV (single crystal, (110) face, clean reconstructed surface).", "Measured on Si (Fd-3m): surface energy 1.81 J/m² (single crystal, (110) face, double cantilever beam).", "Measured on Si (Fd-3m): work function 4.7 eV (single crystal, (110) face, clean reconstructed surface)."], "structure": {"cell": {"a": 10.188}, "sites": [["Si", "6c", 0.25, 0, 0.5], ["Si", "16i", 0.1837, 0.1837, 0.1837], ["Si", "24k", 0, 0.3079, 0.1172]], "relaxed_in": "r²SCAN", "starting_structure": "a calculated one from the Alexandria database", "slab": {"atoms": 138, "thickness_A": 21.6, "surface_cell": {"a": 10.19, "b": 14.41, "gamma": 90.0}}}, "ground_state": {"method": "r²SCAN", "program": "dft", "energy_above_hull_meV_per_atom": 93, "magnetic_order": "none"}, "notes_on_the_results": {"notes": ["The face has states of its own at the Fermi level. Moments or a larger reconstruction could open a gap and lower the energy.", "HSE06 was run on a mesh that is coarse for a slab with no gap, so its band edges are less sure.", "Another cut of this face gives 1.3 J/m², as the mean of its two sides.", "The remaining notes are on the crystal's structure and ground state.", "Another structure of this formula, a measured one (COD 4104917) in space group Fd-3m, lies 93 meV per atom below the crystal."]}, "run_times": {"this_property": ["The learned potential PET-OMat, first guess at the structure, which DFT may not use (46 atoms): 8 s on 4 vCPUs (Intel Xeon).", "The learned potential PET-OMat, screening and relaxations of candidate slabs, 4 runs: from 1.8 min (at most 128 atoms, 3 faces) to 7.4 min (at most 200 atoms, 4 faces) on 16 vCPUs, summing to 13 min.", "r²SCAN relaxation in a fixed cell, 16 runs (cell with vacuum): from 21 s (46 atoms, 4 k-points, 10 steps) to 6.2 min (230 atoms, 9 k-points, 7 steps) on 16 vCPUs, summing to 33 min.", "r²SCAN single point, 26 runs: from 9 s (46 atoms, 36 k-points) to 6.5 min (230 atoms, 16 k-points, cell with vacuum) on 16 vCPUs, summing to 37 min.", "r²SCAN single point, 3 runs (46 atoms): from 15 s (12 k-points) to 34 s (4 k-points, cell with vacuum) on 4 vCPUs, summing to 68 s.", "r²SCAN single point with band energies, 6 runs: from 5 s (46 atoms, 3×3×3 k-mesh, bands at 1 k-point) to 11 min (230 atoms, 4 k-points, bands at 14 k-points, cell with vacuum) on 16 vCPUs, summing to 27 min.", "r²SCAN single point with band energies (46 atoms, 2×2×2 k-mesh, bands at 1 k-point): 12 s on 4 vCPUs (AMD EPYC).", "HSE06 single point with band energies (46 atoms, 3×3×3 k-mesh, bands at 3 k-points): 49 s on 32 vCPUs (Intel Xeon).", "HSE06 single point, 6 runs (cell with vacuum): from 59 s (46 atoms, 4 k-points) to 9.5 min (138 atoms, 4 k-points) on 16 vCPUs, summing to 21 min.", "Together these used 35 vCPU-hours.", "These runs were for 6 cuts of its faces together."]}}